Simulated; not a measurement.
{"formula": "RuAgSn4", "space_group": "I4/mcm", "property": "Mössbauer parameters", "of": {"nucleus": "119Sn"}, "method": {"name": "r²SCAN", "program": "dft", "known_error": "In our tests its isomer shifts missed 27 measured ones by 0.12 mm/s on average, and its splittings were typically a quarter off, and too large for tin(II)."}, "notes": ["The parameters are for atoms at rest. Velocities are for the γ ray of 23.87 keV. The splitting has the sign of eQVzz, for the excited level's tabulated quadrupole moment Q of −132 mb (Stone, IAEA, INDC(NDS)-0833, 2021).", "The isomer shift is against CaSnO₃ or SnO₂, from the density at the nucleus by a straight line that is fitted to the measured shifts of 27 sites. How well it ranks similar crystals hasn't been tested.", "Spin–orbit coupling is left out, which can move the gradients at and beside Sn. In our tests it moved some heavy elements' by next to nothing, and Bi's in Bi₂Se₃ by over half.", "The remaining notes are on the crystal's structure and ground state.", "r²SCAN puts grey tin, the reference for Sn, about 0.1 eV per atom too far below white tin, the metal (against the real difference in Mehl et al., arXiv:2010.07168). So a metal's formation energy can be about 0.1 eV too high for each Sn atom, as our fit to measured intermetallics also finds, with a wide scatter. That changes its energy above the hull only where elemental Sn is a competing phase."], "values": {"sites": {"Sn": {"isomer_shift_mm_per_s": 2.13, "quadrupole_splitting_mm_per_s": -1.04, "Vzz_1e21_V_per_m2": 11.8, "asymmetry": 0.64, "Vzz_axis": "at 76° to its shortest bond (to Ru)"}}}, "structure": {"cell": {"a": 6.698, "c": 11.449}, "sites": [["Ru", "4a", 0, 0, 0.25], ["Ag", "4c", 0, 0, 0], ["Sn", "16l", 0.1568, 0.6568, 0.1402]], "relaxed_in": "r²SCAN", "starting_structure": "a calculated one, made by putting other elements into a structure from the Materials Project or the Crystallography Open Database and relaxing it with the learned potential PET-OMat"}, "ground_state": {"method": "r²SCAN", "program": "dft", "energy_above_hull_meV_per_atom": 56, "magnetic_order": "none"}, "notes_on_the_results": {"notes": ["By Löwdin's projections, Sn's valence shell holds 1.48 s and 2.58 p electrons, of which the p orbital along the axis of Vzz holds 0.80 electrons, and the two across it 0.89 each on average. These counts move charge from anions to cations, so they compare only between sites with like neighbours, and to about 0.03 electron. In our tests an imbalance of under 0.2 electron followed the gradient poorly. In a few test crystals an s electron was worth about +3.6 mm/s of shift, and a p electron −0.4."]}, "run_times": {"this_property": ["r²SCAN single point with electric field gradients (12 atoms, 800 k-points): 13 s on 16 vCPUs (AMD EPYC).", "r²SCAN single point with electric field gradients (12 atoms, 432 k-points): 25 s on 4 vCPUs (AMD EPYC).", "r²SCAN single point (12 atoms, 432 k-points): 38 s on 4 vCPUs (AMD EPYC).", "Together these used 7.7 vCPU-minutes."]}}